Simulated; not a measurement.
{"formula": "Ca2CoVO6", "space_group": "P2_1/m", "property": "effective masses", "method": {"name": "r²SCAN+U without spin–orbit coupling or phonons, as the bare bands' conductivity masses, averaged over each edge's carriers at 300 K", "program": "The DFT code and BoltzTraP2 26.3.1"}, "notes": ["A carrier's mass is the harmonic mean over directions.", "The distance to the next band is the least at one k-point, among the states within 0.1 eV of the edge.", "The moments are held in their order, which a real crystal may have lost at 300 K. Another order, even of nearly the same energy, can halve or double a heavy mass.", "These masses can depend strongly on the U, and with the same U two codes differed by a quarter in one of our tests. Real carriers in such a crystal may hop as small polarons, which are left out.", "The remaining notes are on the crystal's structure and ground state.", "In our tests on oxides, the gap in r²SCAN with a U missed measured ones by 0.5 eV on average, and was about as often too wide as too narrow.", "r²SCAN+U can choose the wrong magnetic order, or give one to a crystal that really has none."], "caution": "Some of these results are doubtful; see the notes after them.", "structure": {"cell": {"a": 5.341, "b": 7.397, "c": 5.45, "beta": 90.12}, "sites": [["Ca", "2e", 0.0107, 0.25, 0.4508], ["Ca", "2e", 0.4915, 0.25, 0.955], ["Co", "2a", 0, 0, 0], ["V", "2d", 0.5, 0, 0.5], ["O", "2e", 0.5793, 0.25, 0.5199], ["O", "2e", 0.9288, 0.25, 0.0133], ["O", "4f", 0.2223, 0.0391, 0.6972], ["O", "4f", 0.3047, 0.0414, 0.2227]], "relaxed_in": "r²SCAN+U (U = 2.3 eV on Co and 1 eV on V)", "starting_structure": "a calculated one from the Open Quantum Materials Database"}, "values": {"electron_mass_mₑ": 3.2, "electron_masses_by_direction_mₑ": {"along b": 2.6, "along [101]": 2.7, "along [10−1]": 5.6}, "electron_density_of_states_mass_mₑ": 6.8, "effective_density_of_conduction_states_at_300_K_per_cm3": 4.4e+20, "distance_to_the_next_conduction_band_of_its_spin_eV": 0.0, "hole_mass_mₑ": 1.4, "hole_masses_by_direction_mₑ": {"along b": 0.54, "at 3° from c": 4.1, "at 3° from the normal to the bc plane": 10}, "hole_density_of_states_mass_mₑ": 5.1, "effective_density_of_valence_states_at_300_K_per_cm3": 2.9e+20, "distance_to_the_next_valence_band_of_its_spin_eV": 0.0}, "ground_state": {"method": "r²SCAN+U", "program": "dft", "energy_above_hull_meV_per_atom": 88, "magnetic_order": "antiferromagnetic", "kind_of_order_is_decided_in_this_method": false}, "notes_on_the_results": {"notes": ["Two bands of one spin meet at the valence top, to within 5 meV.", "The gap of these bands, 1.47 eV, is well under HSE06's, 2.50, but HSE06 can overstate the gaps of such compounds, so either may be the nearer.", "The magnetic cell is twice as large as the crystal's primitive cell. That folds the bands, so the next band can be the same one, brought from another wavevector.", "A check of the slopes at some points suggests that the interpolation makes the electrons about 8% too heavy."], "on_the_method": {"known_error": "We have no test on magnets or on bands as narrow as its electrons', whose masses depend strongly on the functional and the U, and whose real carriers often hop as small polarons."}}, "run_times": {"this_property": ["r²SCAN+U single point with band energies, 9 runs (40 atoms, 105 k-points, spin-polarised): from 44 s (bands at 1 k-point) to 3.7 min (bands at 160 k-points) on 16 vCPUs (AMD EPYC), summing to 20 min.", "BoltzTraP2, band interpolation and Boltzmann transport (40 atoms, 26 bands, 788 irreducible k-points): 26 s on 4 vCPUs (AMD EPYC).", "Together these used 5.4 vCPU-hours."]}}